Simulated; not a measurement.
{"formula": "Ta8Fe", "space_group": "I4/mmm", "property": "magnetic ground state among collinear orders", "method": {"name": "r²SCAN", "program": "dft", "known_error": "On metals of V to Ni other than oxides and halides in our tests, it told rightly whether a magnet has a net moment or is an antiferromagnet in 82 of 96, made strong magnets' net moments 14% too large on average, and gave moments to 13 of 22 that have no magnetic order. Its competing phases and elements may have used any of our builds. Put on one zero, their energies agreed within 0.13 meV per atom in nine of ten, but about one magnetic run in fifty ended in another state."}, "notes": ["The moments are spins alone, and a site's is that within a sphere whose radius is about 0.4 of its atom's shortest bond.", "A label such as Ta1 counts that element's sites, in the structure's order.", "The values with spin–orbit coupling rest on a further run, with no atom moved and the spins started along c. All the others leave it out.", "r²SCAN puts the magnetic metals Cr, Fe and Co too low in energy beside many of their compounds, so one that has been made can seem unstable, most of all where that element is among its competing phases.", "Plain r²SCAN's moments in the antiferromagnetic metals that we tested were about right where the measured ones are large, but 1 to 2 μB too high where those are about 2 μB or less. Plain r²SCAN also gives moments, small or large, to many metals that have no magnetic order."], "caution": "Some of these results are doubtful; see the notes after them.", "values": {"magnetic_order": "antiferromagnetic", "kind_of_order_is_decided_in_this_method": false, "net_moment_μB_per_formula_unit": 0.0, "site_moments_μB": {"Ta1": [0.16, -0.16, 0.11, -0.11], "Fe": [1.81, -1.81]}, "with_spin_orbit": {"sizes_of_spin_moments_μB": {"Ta": {"from": 0.02, "to": 0.16}, "Fe": 1.8}}, "without_it_on_the_same_k_points": {"sizes_of_spin_moments_μB": {"Ta": {"from": 0.02, "to": 0.17}, "Fe": 1.8}}, "list_of_orders": [{"order": "the ground state's order (spins opposed in none of the Fe–Fe pairs at 3.28 Å and half at 7.08 Å)", "energy_meV_per_magnetic_atom": -2.1}, {"order": "parallel spins", "energy_meV_per_magnetic_atom": 0}, {"order": "spins opposed in none of the Fe–Fe pairs at 3.28 Å and all at 7.08 Å", "energy_meV_per_magnetic_atom": 13.5}, {"order": "spins opposed in half of the Fe–Fe pairs at 3.28 Å and 1/4 at 7.08 Å", "energy_meV_per_magnetic_atom": 78}, {"order": "spins opposed in all of the Fe–Fe pairs at 3.28 Å and half at 7.08 Å", "energy_meV_per_magnetic_atom": 89}]}, "structure": {"cell": {"a": 9.749, "c": 3.269}, "sites": [["Ta", "8h", 0.339, 0.339, 0], ["Ta", "8i", 0.3325, 0, 0], ["Fe", "2a", 0, 0, 0]], "relaxed_in": "r²SCAN", "starting_structure": "a calculated one from the Alexandria database"}, "ground_state": {"method": "r²SCAN", "program": "dft", "energy_above_hull_meV_per_atom": 51}, "notes_on_the_results": {"notes": ["By their coarse meshes of k-points, the list's energies can be several meV off.", "The magnetic order is undecided, since the lowest states are too close to rank with confidence. One of them has a net moment of 0.5 μB per formula unit, and the values are for another. Spins are parallel out to 6.54 Å, and opposed in half of the Fe–Fe pairs at 7.08 Å and in half at 8.46 Å. The spins form alternating (110) layers, 6.9 Å apart.", "This is the lowest state found from 11 collinear starts. The list's distances and energies, per Fe, are from rougher runs with fewer k-points, on the structure relaxed from parallel spins. With the two compared states relaxed and with the full k-points, this state lies 1.9 meV per Fe below parallel spins. The list leaves out further states, from +82 up.", "In its magnetic order, a distortion strains the crystal by up to 0.2%, which is averaged out in the structure that is given."]}}